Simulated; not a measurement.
{"formula": "Zr13Fe2", "space_group": "P-1", "property": "Bader charges", "method": {"name": "r²SCAN, with Bader's analysis of the density", "program": "our DFT code", "known_error": "In our tests on over 100 crystals, our DFT code's and VASP's mean charges of an element differed by 0.01 e in the median, and by about 0.3 e at most, in perchlorates, where our DFT code's match a calculation with all the electrons."}, "notes": ["Sites are numbered by element in the order of the structure's list, and are given only where an element's atoms differ by 0.05 e or more.", "A Bader charge is not an oxidation state: in a salt it's usually smaller, and in an alloy it also counts how the atoms share the space.", "Our own script averages the atoms' charges, and gives any maximum of the density on a bond between two like atoms of a non-metal or metalloid to those atoms.", "Electrons between the atoms, as in an electride, count as an atom's unless the density has a maximum there.", "The remaining notes are on the crystal's structure and ground state.", "r²SCAN puts the magnetic metals Cr, Fe and Co too low in energy beside many of their compounds, so one that has been made can seem unstable, most of all where that element is among its competing phases.", "r²SCAN can give a metal moments that are too large, or that the real one lacks, and can choose the wrong order."], "structure": {"cell": {"a": 5.713, "b": 5.75, "c": 10.549, "alpha": 104.62, "beta": 102.24, "gamma": 96.01}, "sites": [["Zr", "1a", 0, 0, 0], ["Zr", "2i", 0.1502, 0.5587, 0.1484], ["Zr", "2i", 0.1576, 0.7804, 0.4794], ["Zr", "2i", 0.2332, 0.1172, 0.7827], ["Zr", "2i", 0.3092, 0.1228, 0.2967], ["Zr", "2i", 0.3915, 0.3884, 0.6078], ["Zr", "2i", 0.4129, 0.7133, 0.921], ["Fe", "2i", 0.0685, 0.644, 0.6988]], "relaxed_in": "r²SCAN", "starting_structure": "a calculated one from the Alexandria database"}, "values": {"mean_charges_e": {"Zr": 0.3, "Fe": -1.97}, "charges_of_unlike_sites_e": {"Zr1": 0.28, "Zr2": 0.29, "Zr3": 0.72, "Zr4": 0.13, "Zr5": 0.26, "Zr6": 0.04, "Zr7": 0.4}, "mean_basin_volumes_Å3": {"Zr": 21.5, "Fe": 22.1}}, "ground_state": {"method": "r²SCAN", "program": "our DFT code", "energy_above_hull_meV_per_atom": 76, "magnetic_order": "antiferromagnetic"}, "run_times": {"this_property": ["Our DFT code, r²SCAN single point with Bader charges (30 atoms, 180 k-points, spin-polarised): 6.2 min on 16 vCPUs (AMD EPYC)."]}}